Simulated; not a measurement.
{"material": "amorphous SiO₂/largely crystalline HfO₂ with an oxide layer of 75% Ba and 25% Ti", "family": "dipole layers between amorphous silica and largely crystalline hafnia", "design": {"dopant": "Ba", "codopant": "Ti", "share": 25}, "added_cations_1e14_per_cm2": {"Ba": 5.44, "Ti": 1.81}, "method": "Learned potentials made this structure. NEP89 quenched the two films, and PET-MAD relaxed them, and then, with every mass set to 25 u, melted the middle of the stack at 5000 K, held it at 3200 K for 4.5 ps, cooled it to 1400 K in 9 ps and then to 100 K, and relaxed it. r²SCAN at 500 eV (PAW, Γ point, dipole correction) then relaxed it for up to 12 steps, towards 0.12 eV/Å. Atoms tagged 0 stayed where the potentials put them, and those tagged 2 moved as one body. The undoped stacks' and crystalline oxides' values were calculated beforehand in the DFT code, with the same PAW files. A threshold shift is the vacuum step of a blank, which is the same stack with a layer of HfO₂, less this stack's.", "check_against_measurements": "This method missed its check: for six elements, differences between mean shifts were 0.32 V off, where 0.25 was allowed and predicting no change gives 0.44. That supports a large change's direction, and not its size. The other quantities are unchecked. No measured shift was compared for Ba. Measured with Ti alone, in other stacks: about +0.25 V for 1 nm of its oxide (Maeng et al., Applied Physics Letters 96, 082905, 2010).", "limits": "There is no silicon channel, gate metal or fixed charge, and the layer was put at the interface by hand. The potentials have no explicit long-range electrostatics. PET-MAD's energies favour large dipoles more than r²SCAN's do, so it probably exaggerates differences between layers. The slab's free faces can set its gap. The melt's height is fixed by an assumed volume for each oxide, which the added thickness mostly repeats.", "note": "This is one small glass. Its step scatters from glass to glass by 0.6 to 1.2 V, depending on the layer, so only the mean of many is a prediction. A state's shares are as the DFT code divides it among the atoms, and another division would give other shares.", "zero_of_the_shifts": "The blank only adds HfO₂ to HfO₂, which should shift nothing, yet its vacuum step lies 0.26 ± 0.05 V from that of the stack with no layer, for an unknown cause. So the zero of these shifts is unsure by about that much, and those from the blank were mostly more negative than the measured ones.", "threshold_shift_of_all_cells_V": {"mean": -1.033, "standard_error": 0.081, "cells": 127, "mean_from_the_stack_with_no_layer": -0.768}, "r2SCAN": {"vacuum_step_hafnia_less_silica_eV": -1.207, "slab_gap_eV": 3.867, "highest_filled_state_shares": {"O": 0.93, "Si": 0.04, "Hf": 0.0, "Ti": 0.0, "Ba": 0.03}, "lowest_empty_state_shares": {"O": 0.21, "Si": 0.01, "Hf": 0.03, "Ti": 0.75, "Ba": 0.01}, "threshold_shift_V": -0.615, "largest_force_left_eV_per_angstrom": 0.198, "dopants": {"Ba": {"effective_coordination_number": 4.57, "oxygen_bond_angstrom": 2.674, "share_of_its_oxygens_on_Si": 0.57, "share_of_its_oxygens_on_Hf": 0.43}, "Ti": {"effective_coordination_number": 4.18, "oxygen_bond_angstrom": 1.859, "share_of_its_oxygens_on_Si": 0.25, "share_of_its_oxygens_on_Hf": 0.62}}, "Si_O_Si_bridges": 43, "oxygens_on_one_Si": 10, "O_O_bonds": 0}, "structure_from_the_learned_potentials": {"cell_angstrom": [10.5, 10.5, 30.0], "elements": "O O Si O O O O O O Si Si Si Si O O Si O Si O O O Si Si O O Si O O Si O O O O Si O Si Si O O Si O O O O O O O O Si O O O Si O O O O Si Si Si Si O Si Si O O O O O Si O O Hf O O Hf O Hf Hf O O O Hf Hf O O Hf O Hf O Hf O O O Hf O Hf O O O O O Hf O O O O O O O O O O O O O O O O Hf O O Hf Hf O O O Hf O O Hf Hf O O O Hf O O Hf Hf O Hf Hf Hf O Ti Ba Ba Ba Ba O O O Ba O O Ba O O O Ti O", "tags": "110010010100100011101110111010101001111001101001011001010110000100111010212121212121211122222212111112212222111211112111111211222211222212212122111111111111111111", "positions_angstrom": [[0.432, 1.666, 13.45], [4.32, 8.525, 10.093], [0.344, 5.976, 6.41], [9.718, 9.804, 5.599], [4.862, 2.285, 10.732], [4.152, 6.838, 8.097], [7.251, 0.693, 5.483], [0.813, 4.198, 12.787], [0.529, 8.757, 7.717], [8.439, 10.44, 10.736], [0.458, 9.596, 9.09], [3.5, 6.407, 6.67], [7.697, 8.218, 12.644], [6.832, 5.11, 6.96], [0.654, 3.058, 8.142], [5.507, 4.121, 6.829], [7.042, 10.311, 9.948], [10.405, 5.536, 13.062], [8.115, 5.807, 9.34], [6.113, 8.684, 8.103], [2.665, 1.985, 9.52], [5.491, 3.578, 9.93], [8.611, 5.876, 10.885], [4.323, 5.068, 6.213], [8.348, 9.639, 12.126], [3.058, 9.118, 10.935], [6.366, 5.203, 14.18], [5.189, 3.599, 8.337], [1.077, 2.059, 9.312], [5.562, 2.706, 5.957], [7.567, 6.97, 11.571], [8.28, 10.356, 7.686], [8.681, 1.475, 11.153], [6.818, 10.139, 8.37], [4.544, 0.043, 5.567], [3.404, 1.728, 10.95], [7.608, 4.193, 14.042], [4.554, 7.864, 14.751], [9.612, 9.564, 10.007], [5.759, 1.071, 6.12], [3.595, 9.379, 7.717], [6.161, 8.67, 12.99], [7.038, 3.071, 10.037], [9.48, 6.137, 7.34], [2.648, 2.501, 12.167], [8.721, 3.647, 7.69], [3.735, 7.748, 5.708], [1.646, 9.101, 10.077], [0.486, 8.895, 6.083], [0.486, 2.451, 10.769], [9.013, 5.041, 13.807], [1.92, 6.02, 6.888], [4.563, 8.34, 8.521], [8.814, 4.3, 11.271], [1.916, 9.595, 5.638], [5.164, 4.928, 10.648], [0.292, 7.362, 5.514], [5.61, 9.111, 14.479], [7.958, 2.926, 11.33], [8.717, 0.44, 6.215], [3.476, 9.358, 6.089], [0.119, 4.393, 5.931], [10.071, 3.192, 6.926], [1.009, 2.636, 12.322], [9.642, 1.796, 6.213], [0.574, 0.648, 8.713], [4.94, 0.095, 14.689], [3.376, 0.158, 11.303], [7.413, 2.995, 12.878], [8.234, 5.179, 7.827], [10.038, 6.349, 11.609], [5.866, 0.78, 7.716], [6.589, 5.81, 22.99], [8.36, 5.593, 18.93], [4.841, 6.924, 22.699], [6.617, 6.762, 19.222], [6.588, 4.437, 24.462], [4.841, 4.064, 20.426], [1.342, 3.147, 24.09], [8.341, 0.313, 18.813], [3.091, 4.438, 24.461], [10.065, 8.31, 20.792], [8.341, 8.397, 24.086], [3.035, 1.592, 18.99], [1.343, 9.652, 22.504], [6.615, 0.325, 20.792], [8.325, 4.115, 20.348], [6.604, 3.001, 20.622], [3.089, 5.81, 22.988], [3.09, 9.687, 24.462], [10.09, 0.564, 22.986], [10.09, 4.44, 24.463], [3.091, 1.997, 24.517], [6.591, 7.246, 24.515], [1.204, 9.61, 20.402], [1.342, 4.401, 22.506], [10.139, 6.86, 19.422], [10.092, 5.53, 20.901], [4.018, 9.277, 16.973], [4.839, 2.771, 18.836], [6.731, 9.047, 15.629], [8.339, 4.402, 22.507], [8.341, 3.146, 24.09], [1.534, 7.968, 19.249], [10.091, 1.998, 24.514], [3.09, 7.246, 24.513], [4.841, 1.675, 22.7], [10.091, 7.249, 24.514], [8.576, 8.029, 18.731], [3.388, 1.626, 16.856], [6.26, 1.407, 16.958], [8.339, 9.651, 22.502], [10.09, 3.032, 20.413], [10.063, 0.331, 20.793], [6.184, 6.839, 17.226], [3.096, 0.046, 20.761], [8.34, 6.926, 22.699], [3.026, 5.515, 20.784], [6.602, 5.531, 20.876], [6.64, 1.592, 19.047], [6.677, 8.334, 20.486], [4.923, 5.404, 18.954], [10.028, 1.623, 18.776], [6.59, 0.561, 22.99], [8.231, 2.853, 18.7], [3.034, 2.921, 20.59], [10.09, 9.69, 24.456], [1.342, 8.397, 24.086], [4.84, 9.648, 22.505], [1.342, 1.678, 22.699], [8.396, 9.467, 20.308], [1.313, 4.088, 20.311], [4.841, 4.399, 22.504], [6.591, 1.996, 24.516], [6.591, 9.688, 24.461], [4.841, 8.394, 24.089], [1.152, 5.502, 18.8], [8.34, 1.677, 22.699], [3.09, 0.561, 22.99], [3.015, 6.536, 18.975], [1.34, 6.926, 22.698], [4.965, 9.547, 20.387], [10.09, 5.812, 22.99], [4.841, 3.146, 24.088], [3.383, 6.424, 16.993], [4.728, 0.435, 16.567], [5.543, 4.08, 16.6], [1.185, 2.98, 15.758], [0.557, 8.835, 13.019], [4.485, 6.22, 12.535], [2.836, 8.235, 12.218], [0.683, 6.514, 14.033], [7.786, 3.447, 15.45], [8.407, 6.893, 15.954], [10.068, 1.613, 16.838], [4.863, 0.277, 18.815], [8.198, 0.954, 15.222], [4.439, 7.916, 19.38], [1.438, 2.861, 18.597], [8.692, 7.941, 13.835], [4.632, 7.662, 16.566], [1.3, 0.352, 18.857]]}, "structure_after_r2SCAN": {"cell_angstrom": [10.5, 10.5, 30.0], "elements": "O O Si O O O O O O Si Si Si Si O O Si O Si O O O Si Si O O Si O O Si O O O O Si O Si Si O O Si O O O O O O O O Si O O O Si O O O O Si Si Si Si O Si Si O O O O O Si O O Hf O O Hf O Hf Hf O O O Hf Hf O O Hf O Hf O Hf O O O Hf O Hf O O O O O Hf O O O O O O O O O O O O O O O O Hf O O Hf Hf O O O Hf O O Hf Hf O O O Hf O O Hf Hf O Hf Hf Hf O Ti Ba Ba Ba Ba O O O Ba O O Ba O O O Ti O", "tags": "110010010100100011101110111010101001111001101001011001010110000100111010212121212121211122222212111112212222111211112111111211222211222212212122111111111111111111", "positions_angstrom": [[0.52, 1.303, 13.353], [4.295, 8.485, 10.095], [0.344, 5.976, 6.41], [9.718, 9.804, 5.599], [4.809, 2.339, 10.758], [4.152, 6.838, 8.097], [7.251, 0.693, 5.483], [0.61, 3.916, 12.966], [0.529, 8.757, 7.717], [8.411, 10.173, 10.76], [0.458, 9.596, 9.09], [3.5, 6.407, 6.67], [7.443, 7.949, 12.719], [6.832, 5.11, 6.96], [0.654, 3.058, 8.142], [5.507, 4.121, 6.829], [7.021, 10.213, 9.95], [10.078, 5.157, 13.234], [8.148, 5.728, 9.368], [6.113, 8.684, 8.103], [2.656, 1.954, 9.52], [5.696, 3.378, 9.856], [8.39, 5.58, 10.965], [4.323, 5.068, 6.213], [8.128, 9.286, 12.07], [3.026, 9.07, 10.955], [6.048, 4.565, 14.206], [5.189, 3.599, 8.337], [1.066, 2.051, 9.316], [5.562, 2.706, 5.957], [7.382, 6.666, 11.709], [8.28, 10.356, 7.686], [8.772, 1.17, 11.224], [6.818, 10.139, 8.37], [4.544, 0.043, 5.567], [3.385, 1.683, 10.949], [7.296, 3.568, 13.99], [4.067, 6.943, 14.47], [9.609, 9.404, 9.988], [5.759, 1.071, 6.12], [3.595, 9.379, 7.717], [5.847, 8.26, 13.009], [7.091, 2.519, 9.85], [9.48, 6.137, 7.34], [2.624, 2.492, 12.152], [8.721, 3.647, 7.69], [3.735, 7.748, 5.708], [1.66, 9.11, 10.05], [0.486, 8.895, 6.083], [0.468, 2.414, 10.773], [8.68, 4.51, 13.864], [1.92, 6.02, 6.888], [4.563, 8.34, 8.521], [8.637, 3.988, 11.22], [1.916, 9.595, 5.638], [5.863, 4.742, 10.629], [0.292, 7.362, 5.514], [4.957, 8.334, 14.382], [7.905, 2.55, 11.239], [8.717, 0.44, 6.215], [3.476, 9.358, 6.089], [0.119, 4.393, 5.931], [10.071, 3.192, 6.926], [0.977, 2.445, 12.346], [9.642, 1.796, 6.213], [0.574, 0.648, 8.713], [4.084, -0.807, 14.595], [3.398, 0.115, 11.318], [7.164, 2.552, 12.689], [8.234, 5.179, 7.827], [9.786, 6.009, 11.807], [5.866, 0.78, 7.716], [5.908, 4.613, 22.854], [7.659, 4.439, 18.789], [4.16, 5.727, 22.563], [5.948, 5.612, 19.08], [5.907, 3.24, 24.326], [4.156, 2.932, 20.281], [0.661, 1.95, 23.954], [7.667, -0.84, 18.663], [2.41, 3.241, 24.325], [9.381, 7.131, 20.648], [7.66, 7.2, 23.95], [2.359, 0.434, 18.896], [0.662, 8.455, 22.367], [5.948, -0.836, 20.663], [7.648, 2.953, 20.206], [5.928, 1.847, 20.492], [2.408, 4.613, 22.852], [2.409, 8.49, 24.326], [9.409, -0.633, 22.85], [9.409, 3.243, 24.327], [2.41, 0.8, 24.381], [5.91, 6.05, 24.379], [0.529, 8.419, 20.26], [0.661, 3.204, 22.37], [9.47, 5.69, 19.276], [9.422, 4.359, 20.753], [3.253, 8.145, 16.798], [4.151, 1.629, 18.734], [5.864, 8.283, 15.718], [7.658, 3.205, 22.371], [7.66, 1.949, 23.954], [0.835, 6.783, 19.095], [9.41, 0.802, 24.378], [2.408, 6.049, 24.376], [4.16, 0.478, 22.564], [9.41, 6.053, 24.378], [7.909, 6.885, 18.599], [2.674, 0.473, 16.807], [5.566, 0.426, 16.833], [7.658, 8.454, 22.366], [9.41, 1.866, 20.278], [9.388, -0.857, 20.658], [5.504, 5.873, 17.114], [2.419, -1.107, 20.626], [7.659, 5.729, 22.562], [2.352, 4.356, 20.608], [5.912, 4.369, 20.739], [5.957, 0.463, 18.925], [5.987, 7.182, 20.32], [4.271, 4.273, 18.78], [9.37, 0.454, 18.658], [5.909, -0.636, 22.853], [7.554, 1.707, 18.555], [2.357, 1.765, 20.493], [9.409, 8.493, 24.32], [0.66, 7.2, 23.95], [4.159, 8.451, 22.369], [0.661, 0.481, 22.563], [7.715, 8.311, 20.165], [0.645, 2.931, 20.184], [4.16, 3.202, 22.368], [5.91, 0.8, 24.38], [5.91, 8.491, 24.325], [4.16, 7.197, 23.952], [0.486, 4.322, 18.626], [7.659, 0.481, 22.562], [2.409, -0.636, 22.854], [2.35, 5.383, 18.759], [0.659, 5.73, 22.561], [4.282, 8.398, 20.257], [9.408, 4.615, 22.854], [4.16, 1.949, 23.952], [2.776, 5.325, 16.778], [4.054, -0.649, 16.495], [5.108, 3.09, 16.436], [0.506, 2.2, 15.832], [0.531, 8.446, 13.334], [4.305, 5.73, 12.172], [2.779, 8.105, 12.182], [0.19, 6.164, 14.289], [7.45, 2.634, 15.292], [7.745, 6.289, 15.854], [9.475, 0.493, 16.719], [4.225, -0.893, 18.656], [7.555, 0.03, 15.197], [3.652, 6.781, 19.347], [0.77, 1.693, 18.512], [8.3, 7.876, 14.053], [3.98, 6.617, 16.309], [0.62, -0.825, 18.735]]}, "run_times": ["melt and quench of 2 cells with the learned potential PET-MAD, 64 runs (162 atoms): 2,388 to 5,431 s each on 4 vCPUs (AMD EPYC, Intel Xeon).", "r²SCAN relaxation, 127 runs (162 atoms): 102 to 823 s each on 16 vCPUs (AMD EPYC, Intel Xeon).", "HSE06 single point, 4 runs (162 atoms): 502 to 1,070 s each on 16 vCPUs (AMD EPYC, Intel Xeon)."]}